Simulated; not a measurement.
{"formula": "HfTiCSb", "space_group": "P-6m2", "property": "relaxed structure and formation energy", "method": {"name": "r²SCAN", "program": "dft", "known_error": "On compounds other than oxides and halides in our tests, it missed measured formation enthalpies by 0.06 eV per atom and volumes by 1.6% on average. Its competing phases and elements may have used any of our builds. Put on one zero, their energies agreed within 0.13 meV per atom in nine of ten, but about one magnetic run in fifty ended in another state."}, "notes": ["A learned potential took the relaxation's first steps, and DFT finished it. No distortion of lower symmetry was looked for, except any that an order of spins or orbitals brings, so the crystal may be unstable against one.", "The values with spin–orbit coupling rest on a further run, with no atom moved. All the others leave it out.", "The hull is built from a list of measured and predicted phases of these elements, in the same method. Most of those were relaxed by a learned potential and then loosely by DFT, which in a few left the potential's cell as it was.", "In our tests the cohesive energies of 22 transition metals missed by 0.4 eV per atom on average, and a compound carries its elements' errors in proportion.", "The states at the Fermi level are averaged over about 0.1 eV.", "A label such as Sb1 counts that element's sites, in the structure's order.", "Our list of phases has no other structure of this formula, so none was compared."], "values": {"formation_energy_eV_per_atom": -0.784, "energy_above_hull_meV_per_atom": 42, "cohesive_energy_eV_per_atom": 6.09, "band_gap_eV": 0.0, "states_at_fermi_level_per_eV_per_atom": 0.55, "unenhanced_sommerfeld_coefficient_mJ_per_K2_per_mol_of_atoms": 1.29, "density_g_per_cm3": 9.26, "volume_Å3_per_atom": 16.14, "magnetic_order": "none", "formation_energy_with_spin_orbit_eV_per_atom": -0.784, "band_gap_with_spin_orbit_eV": 0.0, "states_at_fermi_level_with_spin_orbit_per_eV_per_atom": 0.55, "dimensions_of_bonding": 3, "is_polar": false, "nearest_neighbours_Å": {"Ti–C": 2.21, "Hf–C": 2.27, "Ti–Sb": 2.87, "Hf–Sb": 2.99}, "neighbours": {"Hf": "3 C at 2.27 Å, 3 Ti at 2.98 Å, 3 Sb at 2.99 Å and 6 Hf at 3.34 Å", "Ti": "3 C at 2.21 Å, 3 Sb at 2.87 Å, 3 Hf at 2.98 Å and 6 Ti at 3.34 Å", "C": "3 Ti at 2.21 Å and 3 Hf at 2.27 Å [CTi₃Hf₃ octahedron, angles 84 to 98°]", "Sb1": "6 Ti at 2.87 Å and 6 Sb at 3.34 Å", "Sb2": "6 Hf at 2.99 Å and 6 Sb at 3.34 Å [anticuboctahedron]"}, "lowest_mixture_of_other_formulas": [{"formula": "HfC", "space_group": "Fm-3m", "share_of_atoms": 0.5, "formation_energy_eV_per_atom": -1.086, "structure_is_from": "the Materials Project"}, {"formula": "TiSb", "space_group": "P6_3/mmc", "share_of_atoms": 0.5, "formation_energy_eV_per_atom": -0.567, "structure_is_from": "the Materials Project"}], "energy_above_that_mixture_meV_per_atom": 42}, "structure": {"cell": {"a": 3.336, "c": 13.399}, "sites": [["Hf", "2g", 0, 0, 0.3292], ["Ti", "2h", "1/3", "2/3", 0.1591], ["C", "2i", "2/3", "1/3", 0.2393], ["Sb", "1a", 0, 0, 0], ["Sb", "1d", "1/3", "2/3", 0.5]], "relaxed_in": "r²SCAN", "before_relaxation": {"source": "a calculated one from the Open Quantum Materials Database", "space_group": "P-6m2", "cell": {"a": 3.334, "c": 13.527}, "sites": [["Hf", "2g", 0, 0, 0.329], ["Ti", "2h", "1/3", "2/3", 0.1605], ["C", "2i", "2/3", "1/3", 0.2402], ["Sb", "1a", 0, 0, 0], ["Sb", "1d", "1/3", "2/3", 0.5]]}}, "notes_on_the_results": {"notes": ["Through its 3 C, Hf shares edges with 3 Ti, and corners with 6 Hf (Hf–C–Hf 94°) and 3 Ti. Through its 3 C, Ti shares edges with 3 Hf, and corners with 3 Hf and 6 Ti (Ti–C–Ti 98°). That count leaves out Sb.", "The formation energy is relative to hcp Hf, ω-Ti (lower in r²SCAN than its usual form), graphite and rhombohedral Sb.", "No lower state came from starting with parallel or opposed spins."]}, "run_times": {"relaxation_and_ground_state": ["The learned potential PET-MAD, first guess at the structure, which DFT may not use (8 atoms): 14 s on 4 vCPUs (Intel Xeon).", "r²SCAN single point, 10 runs (8 atoms): from 9 s (324 k-points, light settings) to 26 s (900 k-points) on 4 vCPUs (Intel Xeon), summing to 2.9 min.", "r²SCAN single point, 3 runs (16 atoms, spin-polarised, light settings): from 23 s (242 k-points) to 73 s (288 k-points) on 16 vCPUs (Intel Xeon), summing to 2.2 min.", "r²SCAN relaxation (8 atoms, 363 k-points, 5 steps): 60 s on 4 vCPUs (Intel Xeon).", "r²SCAN relaxation (8 atoms, 900 k-points, 5 steps): 19 s on 16 vCPUs (Intel Xeon).", "r²SCAN single point with band energies (8 atoms, 432 k-points, bands at 150 k-points): 89 s on 4 vCPUs (Intel Xeon).", "r²SCAN single point with density of states (8 atoms, 243 k-points, 1,944-point k-mesh for the density of states): 25 s on 4 vCPUs (Intel Xeon).", "r²SCAN+SOC single point with density of states (8 atoms, 243 k-points, 1,944-point k-mesh for the density of states): 41 s on 16 vCPUs (Intel Xeon).", "Together these used 76 vCPU-minutes."]}}